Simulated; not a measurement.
{"formula": "Cs3Pa3ZrTe8", "space_group": "R-3m", "property": "orbital make-up of the electronic states", "method": {"name": "r²SCAN+rVV10, with Löwdin's projections of the states", "program": "our DFT code", "known_error": "In our tests on 61 crystals, our DFT code and VASP agreed within 0.05 eV on a centre and 1 point on a share nine times in ten, but another choice of orbitals often changes a share by 10 to 60% of itself, and typically moves a centre by 0.1 eV, or by 0.3 for an early metal's d and 0.7 for a metal's p."}, "notes": ["Our DFT code projects the states on free atoms' orbitals, made orthogonal by Löwdin's method, and our own script averages over energy, so counts and shares are approximate.", "A shell's centre is the mean energy of the middle 80% of its filled states, over all its element's atoms, and its marks are the means around their 10% and 90% points. Its count includes its share of the bonds, so a formally empty shell has one too.", "Energies are from the Fermi level, and states are counted down to −12 eV, or −17 for Cs 5p, Pa 6d, Zr 4d, Te 5s and Te 5p. A shell may have gaps between its marks, so its centre is a mean and needn't be a level. Weight in a distant band can pull a mark far out, and the centre too.", "In reality the 5f states of Pa are much changed by spin–orbit coupling and by correlation, which are left out, so their figures are only a rough guide.", "Densities of states are of both spins, and are converged to about 5%, except beside narrow peaks and in dips. Those at the Fermi level are averaged over about 0.1 eV, so beside a steep edge they take in its tail.", "The empty d shell of Cs isn't projected on, though those of Ca, Sr and Ba are. So the other atoms' figures take in part of that weight, and can read up to about a fifth higher than they would beside one of those three.", "The rest of the states lies in shells that aren't named, such as most elements' outer s, or in no orbital, as between the atoms. Most metals' empty p shells aren't projected on, so their neighbours' counts and shares take in part of that weight.", "The d shell of Pa is wide enough to take in part of the neighbours' states, so its weight in the filled states and at the Fermi level can be too high.", "These states are calculated without spin–orbit coupling, which would split Cs 5p and Te 5p.", "The remaining notes are on the crystal's structure and ground state.", "Few compounds of Pa have been made, so a missing competing phase is likelier than usual.", "A partly filled 5f shell has several states in r²SCAN, and a calculation can end in one that is up to 0.1 eV per atom above the lowest, with another gap and another ranking of the magnetic orders. In our tests, r²SCAN's volumes for metals with moments on uranium, plutonium or americium ran from 6% too small to 15% too large.", "The ground state's moments on protactinium are the spins alone, without the orbital moments that spin–orbit coupling brings. The real moments on protactinium, and their order, may be quite different, and in many such metals they vanish.", "DFT can miss strong correlation in the 5f bands of protactinium, so the real states at the Fermi level may be quite different.", "r²SCAN+rVV10 can give a metal moments that are too large, or that the real one lacks, and can choose the wrong order."], "caution": "The crystal's structure or ground state is in some doubt; see the notes after the results.", "structure": {"cell": {"a": 8.68, "c": 27.759}, "sites": [["Cs", "9d", 0.5, 0, 0.5], ["Pa", "9e", 0.5, 0, 0], ["Zr", "3a", 0, 0, 0], ["Te", "6c", 0, 0, 0.2664], ["Te", "18h", 0.1609, 0.8391, 0.0639]], "relaxed_in": "r²SCAN+rVV10", "starting_structure": "a calculated one from the Alexandria database"}, "values": {"filled_shells": {"Cs 5p": {"electrons_per_atom": 6.0, "centre_eV": -10.08, "lower_mark_eV": -10.6, "upper_mark_eV": -9.9}, "Pa 6d": {"electrons_per_atom": 2.6, "centre_eV": null, "lower_mark_eV": null, "upper_mark_eV": -0.9}, "Pa 5f": {"electrons_per_atom": 1.9, "centre_eV": -0.73, "lower_mark_eV": -2.9, "upper_mark_eV": -0.1}, "Zr 4d": {"electrons_per_atom": 2.9, "centre_eV": -2.58, "lower_mark_eV": null, "upper_mark_eV": -0.2}, "Te 5s": {"electrons_per_atom": 1.7, "centre_eV": -11.51, "lower_mark_eV": -11.9, "upper_mark_eV": -10.1}, "Te 5p": {"electrons_per_atom": 4.5, "centre_eV": -3.06, "lower_mark_eV": -4.2, "upper_mark_eV": -2.1}}, "states_at_the_fermi_level_per_eV_per_atom": 0.52, "mean_states_per_eV_per_atom_in_ranges_from_the_fermi_level": {"−1.5 to 0 eV": 0.27, "−0.3 to 0 eV": 1.2, "0 to 0.3 eV": 0.5, "0 to 1.5 eV": 1.18}, "shares_at_the_fermi_level_percent": {"Pa 5f": 54, "Pa 6d": 22, "Zr 4d": 14, "Te 5p": 5, "the rest": 4}, "states_at_the_fermi_level_per_eV_per_atom_of_its_element": {"Pa 6d": 0.57, "Pa 5f": 1.39, "Zr 4d": 1.12, "Te 5s": 0.004, "Te 5p": 0.051}}, "ground_state": {"method": "r²SCAN+rVV10", "program": "our DFT code", "energy_above_hull_meV_per_atom": 50, "magnetic_order": "antiferromagnetic", "kind_of_order_is_decided_in_this_method": false}, "notes_on_the_results": {"notes": ["Part of Pa 6d lies far down, among the s bands, which pull its lower mark down to −10.7 eV, and can pull its centre too, which comes out at −3.86 eV, so neither is given as a value.", "Part of Zr 4d lies far down, among the s bands, which pull its lower mark down to −6.4 eV, so that isn't given as a value.", "Within 1.5 eV of the Fermi level the density of states, per eV and atom and averaged over about 0.1 eV, is highest (3.50) at the upper end of that range. Unaveraged, it is under 0.002, as in a gap or a very light band, from about −1.48 to −0.47 eV.", "The remaining notes are on the crystal's structure and ground state.", "The magnetic order is undecided, since the lowest states are too close to rank with confidence.", "The Zr ions lie on a symmetry axis and, by a rough count from the net moment, may have their d level partly filled. Uniform strains that split it led to no clearly lower state, but no run started from a Jahn–Teller distortion that alternates from ion to ion. So r²SCAN+rVV10 could have missed a gap that needs such a distortion, or an order of the orbitals or charges.", "Spin–orbit coupling takes the ground state's density of states at the Fermi level from 0.52 to 0.84 per eV per atom. So large a change may come from a sharp peak, and is then unreliable."]}, "run_times": {"this_property": ["Our DFT code, r²SCAN+rVV10 single point with density of states (30 atoms, 5×5×5 k-mesh, 9×9×9 k-mesh for the density of states, spin-polarised): 8.9 min on 16 vCPUs (Intel Xeon)."]}}